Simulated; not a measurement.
{"formula": "Cu3Mo2O9", "space_group": "Pnma", "property": "surface energy and band edges", "of": {"face": "(1 0 0)", "termination": "O, with O (out of 3 O) at 1.40 Å, half a plane of Mo at 1.60 Å, 2 O (out of 3 O) at 1.75 Å, Cu at 2.01 Å, O at 2.18 Å, Cu at 2.34 Å, MoO2 at 2.53 Å, O at 2.83 Å, O at 2.92 Å and 2 Cu at 3.55 Å beneath it as cut"}, "method": {"name": "r²SCAN on a slab", "program": "dft"}, "notes": ["The cut isn't flat, but goes round some atoms.", "The cut breaks 10.0 Cu–O (1.95 to 2.34 Å) bonds per nm², for the two new faces together.", "The slab is bare and stoichiometric. A learned potential (PET-OMat) chose its cut and starting positions, from which r²SCAN relaxed it, with its middle held.", "The remaining notes are on the crystal's structure and ground state.", "A real form can lie above another if it is made at high pressure or temperature. DFT can also misrank two forms, as r²SCAN puts rutile above anatase, and hcp Co above bcc.", "r²SCAN can choose the wrong magnetic order, or give one to a crystal that really has none."], "caution": "Some of these results are doubtful; see the notes after them.", "values": {"surface_energy_J_per_m2": null, "ionisation_energy_eV": null, "electron_affinity_eV": null}, "structure": {"cell": {"a": 7.777, "b": 6.835, "c": 14.597}, "sites": [["Cu", "4a", 0, 0, 0], ["Cu", "4c", 0.1561, 0.25, 0.1344], ["Cu", "4c", 0.3023, 0.25, 0.9327], ["Mo", "4c", 0.138, 0.25, 0.3813], ["Mo", "4c", 0.2493, 0.25, 0.6582], ["O", "4c", 0.0435, 0.25, 0.6069], ["O", "4c", 0.0932, 0.25, 0.0066], ["O", "4c", 0.1761, 0.25, 0.2624], ["O", "4c", 0.2232, 0.25, 0.7748], ["O", "4c", 0.4185, 0.25, 0.0976], ["O", "8d", 0.1279, 0.5373, 0.1231], ["O", "8d", 0.2312, 0.0358, 0.4309]], "relaxed_in": "r²SCAN", "starting_structure": "a measured one from the Crystallography Open Database", "slab": {"atoms": 168, "thickness_A": 23.3, "surface_cell": {"a": 6.84, "b": 14.6, "gamma": 90.0}}}, "ground_state": {"method": "r²SCAN", "program": "dft", "energy_above_hull_meV_per_atom": 10, "magnetic_order": "antiferromagnetic"}, "notes_on_the_results": {"notes": ["More than 3.5 Å below the face, neighbouring atoms move 0.7 Å against each other as the slab relaxes, so it may no longer be a piece of this crystal. So its figures are unreliable, and none is given as a value.", "The remaining notes are on the crystal's structure and ground state.", "Another structure of this formula, one from the Materials Project in space group P-1, lies 7 meV per atom below the crystal.", "In its magnetic order, a distortion shifts atoms by up to 0.01 Å, which is averaged out in the structure that is given.", "Without a U, the gap in r²SCAN of a compound with moments on an open d shell can be several times too narrow."], "on_the_method": {"known_error": "None applies, since it gives no value."}}, "run_times": {"this_property": ["The learned potential PET-OMat, first guess at the structure, which DFT may not use (56 atoms): 13 s on 4 vCPUs (Intel Xeon).", "The learned potential PET-OMat, screening and relaxations of candidate slabs, 5 runs: from 11 s (at most 96 atoms) to 17 min (at most 200 atoms, 11 faces) on 16 vCPUs, summing to 28 min.", "r²SCAN relaxation in a fixed cell, 5 runs (spin-polarised, cell with vacuum): from 1.8 min (56 atoms, 9 k-points, 9 steps) to 17 min (168 atoms, 8 k-points, 11 steps) on 16 vCPUs (AMD EPYC), summing to 32 min.", "r²SCAN relaxation in a fixed cell (168 atoms, 8 k-points, spin-polarised, cell with vacuum, 7 steps): 7.6 min on 32 vCPUs (AMD EPYC).", "r²SCAN single point, 11 runs (spin-polarised): from 30 s (56 atoms, 4 k-points, cell with vacuum) to 9.5 min (168 atoms, 10 k-points, cell with vacuum) on 16 vCPUs (AMD EPYC), summing to 33 min.", "r²SCAN single point with band energies, 4 runs (spin-polarised): from 28 s (56 atoms, 12 k-points, bands at 1 k-point) to 20 min (168 atoms, 10 k-points, bands at 17 k-points, cell with vacuum) on 16 vCPUs (AMD EPYC), summing to 41 min.", "HSE06 single point with band energies (56 atoms, 8 k-points, bands at 1 k-point, spin-polarised): 2.1 min on 32 vCPUs (AMD EPYC).", "HSE06 single point, 2 runs (spin-polarised, cell with vacuum): 3.0 min (56 atoms, 4 k-points) and 13 min (112 atoms, 3 k-points) on 16 vCPUs (AMD EPYC).", "Together these used 45 vCPU-hours.", "These runs were for 3 cuts of its faces together."]}}